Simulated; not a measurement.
{"formula": "Li3BN2", "space_group": "P4_2/mnm", "property": "electric field gradients and quadrupole couplings", "method": {"name": "r²SCAN", "program": "dft", "known_error": "In our tests on 74 crystals, 83 quadrupole couplings of various elements lay typically 10% from the measured ones, and within 25% four times in five, though small ones can be far off."}, "notes": ["The gradients are for atoms at rest. Vzz is the tensor's principal value of largest size. A coupling is the size of eQVzz/h, for the isotope's tabulated quadrupole moment Q (Stone, IAEA, INDC(NDS)-0833, 2021). A site's number counts its element's sites in the structure's order.", "The remaining notes are on the crystal's structure and ground state.", "The gap in r²SCAN is typically 20 to 30% too narrow, by our tests."], "values": {"sites": {"Li1": {"Vzz_1e21_V_per_m2": -0.58, "asymmetry": 0.19, "isotope": "7Li", "quadrupole_coupling_size_MHz": 0.559, "highest_NQR_line_MHz": 0.281}, "Li2": {"Vzz_1e21_V_per_m2": -0.039, "asymmetry": 0.0, "isotope": "7Li", "quadrupole_coupling_size_MHz": 0.037, "highest_NQR_line_MHz": 0.019}, "B": {"Vzz_1e21_V_per_m2": -3.58, "asymmetry": 0.04, "Vzz_axis": "at right angles to c (towards a neighbouring N)", "isotope": "11B", "quadrupole_coupling_size_MHz": 3.52, "highest_NQR_line_MHz": 1.76}, "N": {"Vzz_1e21_V_per_m2": 0.86, "asymmetry": 0.53, "isotope": "14N", "quadrupole_coupling_size_MHz": 0.424, "highest_NQR_line_MHz": 0.374}}}, "structure": {"cell": {"a": 4.631, "c": 5.183}, "sites": [["Li", "2a", 0, 0, 0], ["Li", "4d", 0, 0.5, 0.25], ["B", "2b", 0, 0, 0.5], ["N", "4f", 0.2956, 0.2956, 0]], "relaxed_in": "r²SCAN", "starting_structure": "a measured one from the Crystallography Open Database"}, "ground_state": {"method": "r²SCAN", "program": "dft", "energy_above_hull_meV_per_atom": 0, "magnetic_order": "none"}, "notes_on_the_results": {"notes": ["Among the atoms of B, Vzz lies along 2 different directions.", "By Löwdin's projections, B's p orbital along the axis of Vzz holds 0.82 electrons, and the two across it 0.73 each on average. These counts move charge from anions to cations, so they compare only between sites with like neighbours, and to about 0.03 electron. In our tests an imbalance of under 0.2 electron followed the gradient poorly."]}, "run_times": {"this_property": ["r²SCAN single point with electric field gradients (12 atoms, 320 k-points): 4 s on 4 vCPUs (AMD EPYC).", "r²SCAN single point (12 atoms, 320 k-points): 5 s on 4 vCPUs (AMD EPYC).", "Together these used 36 vCPU-seconds."]}}